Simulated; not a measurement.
{"formula": "FrSr2AtO6", "space_group": "R3", "property": "refractive index and optical absorption", "method": {"name": "r²SCAN by independent particles, moved to HSE06's gap, without excitons, local fields, phonons or spin–orbit coupling", "program": "dft", "known_error": "In our tests on 54 crystals with direct gaps over 1.2 eV, it missed the refractive index measured below the gap by 3% on average, while Abbe numbers were about a quarter too high, and absorption near the edge was often only half the measured."}, "notes": ["If p, d or f levels of At form a band edge, spin–orbit coupling mixes them, which can brighten a weak or forbidden transition, though not one that parity forbids.", "The onsets share the error of HSE06's gap. In our tests on 150 semiconductors to which it gave 1 to 4 eV, HSE06 missed the measured gap by 0.3 eV on average, and was up to about 1 eV too narrow in ionic ones.", "The remaining notes are on the crystal's structure and ground state.", "Nearly all the compounds of At and Fr from which the hull is built are copies of like elements' compounds, so a missing competing phase is likelier than usual.", "Spin–orbit coupling, left out unless a result names it, is strong in At. In our r²SCAN tests it raised four astatides' formation energies by 0.2 eV per At atom, lowered KAtF₄'s by as much, and narrowed the astatides' gaps by up to 0.9 eV.", "The gap in r²SCAN is typically 20 to 30% too narrow, by our tests."], "values": {"refractive_index_at_long_wavelengths": 1.86, "electronic_permittivity": 3.47, "refractive_index_at_589_nm": 1.92, "refractive_index_at_589_nm_by_polarisation": {"across c": 1.93, "along c": 1.92}, "birefringence_at_long_wavelengths": 0.008, "birefringence_at_589_nm": 0.009, "abbe_number": 15, "onset_of_direct_absorption_at_1_per_μm_eV": 3.06, "onset_above_band_gap_eV": 0.24, "onset_of_direct_absorption_at_10_per_μm_eV": 3.3, "direct_absorption_at_589_nm_per_μm": 0, "efficiency_of_an_ideal_solar_cell_0.5_μm_thick_by_direct_absorption_percent": 3.8}, "structure": {"cell": {"a": 6.247, "c": 17.013}, "sites": [["Fr", "3a", 0, 0, 0], ["Sr", "3a", 0, 0, 0.216], ["Sr", "3a", 0, 0, 0.7417], ["At", "3a", 0, 0, 0.5431], ["O", "9b", 0.032, 0.287, 0.4803], ["O", "9b", 0.1322, 0.7452, 0.284]], "relaxed_in": "r²SCAN", "starting_structure": "a guess, made by putting other elements into another crystal's structure, with its cell estimated from like compounds, by learned potentials and a fit to DFT's volumes"}, "ground_state": {"method": "r²SCAN", "program": "dft", "energy_above_hull_meV_per_atom": 57, "magnetic_order": "none"}, "notes_on_the_results": {"notes": ["Every transition is moved up by 1.11 eV, which makes the least direct gap 2.87 eV, as in HSE06. The band gap in HSE06 is 2.82 eV, and without phonons nothing is absorbed between the two.", "The transition across r²SCAN's least direct gap, at Γ, is weak: its Kane energy 2|p|²/m is 0.03 eV, as a mean over polarisations (0.00 across c and 0.08 along c). The first transition at that point whose mean Kane energy is 1 eV or more lies 0.86 eV higher.", "The polarisations' onsets lie close together: their spread, from where one reaches 1 per μm to where all do, is 0.06 eV.", "Up to 10 eV, the mean ε₂, smoothed by 0.1 eV, has peaks of 1.1 at 3.3 eV, 2.9 at 4.0 eV, 8.3 at 7.9 eV and 4.9 at 9.0 eV.", "Sunlight (AM1.5G) offers 3.0 mA/cm² above the band gap of 2.82 eV, of which a film 500 nm thick on a mirror, with no reflection at its front, absorbs 1.7. With only the radiative loss of a perfect absorber with that gap, a film's efficiency would be 3.8%."]}, "run_times": {"this_property": ["HSE06 single point with band energies (10 atoms, 4×4×4 k-mesh, bands at 1 k-point): 54 s on 16 vCPUs (Intel Xeon).", "r²SCAN single point with independent-particle optics, 2 runs (10 atoms, 98 k-points): 44 s (1 k-point for the optics, 27 empty bands) and 2.5 min (48 empty bands, k·p interpolation between the k-points) on 4 vCPUs (Intel Xeon).", "Together these used 27 vCPU-minutes."]}}